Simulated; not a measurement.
{"formula": "Dy3Ru4Al12", "space_group": "P6_3/mmc", "property": "orbital make-up of the electronic states", "method": {"name": "r²SCAN, with Löwdin's projections of the states", "program": "our DFT code", "known_error": "In our tests on 61 crystals, our DFT code and VASP agreed within 0.05 eV on a centre and 1 point on a share nine times in ten, but another choice of orbitals often changes a share by 10 to 60% of itself, and typically moves a centre by 0.1 eV, or by 0.3 for an early metal's d and 0.7 for a metal's p."}, "notes": ["Our DFT code projects the states on free atoms' orbitals, made orthogonal by Löwdin's method, and our own script averages over energy, so counts and shares are approximate.", "A shell's centre is the mean energy of the middle 80% of its filled states, over all its element's atoms, and its marks are the means around their 10% and 90% points. Its count includes its share of the bonds, so a formally empty shell has one too.", "Energies are from the Fermi level, and states are counted down to −12 eV, or −17 for Dy 5d and Al 3p. A shell may have gaps between its marks, so its centre is a mean and needn't be a level. Weight in a distant band can pull a mark far out, and the centre too.", "Densities of states are of both spins, and are converged to about 5%, except beside narrow peaks and in dips. Those at the Fermi level are averaged over about 0.1 eV, so beside a steep edge they take in its tail.", "The rest of the states lies in shells that aren't named, such as most elements' outer s, or in no orbital, as between the atoms. Most metals' empty p shells aren't projected on, so their neighbours' counts and shares take in part of that weight.", "The d shell of Dy is wide enough to take in part of the neighbours' states, so its weight in the filled states and at the Fermi level can be too high.", "The remaining notes are on the crystal's structure and ground state.", "Dy is calculated as trivalent, with its 4f electrons held in the core, so their moment and levels are left out. Its PAW file is pslibrary's, regenerated with an added f projector that was set by agreement with VASP."], "caution": "The crystal's structure or ground state is in some doubt; see the notes after the results.", "values": {"filled_shells": {"Dy 5d": {"electrons_per_atom": 2.3, "centre_eV": -2.3, "lower_mark_eV": -5.8, "upper_mark_eV": -0.3}, "Ru 4d": {"electrons_per_atom": 7.7, "centre_eV": -2.33, "lower_mark_eV": -4.5, "upper_mark_eV": -0.8}, "Al 3p": {"electrons_per_atom": 2.1, "centre_eV": -3.43, "lower_mark_eV": -7.4, "upper_mark_eV": -0.7}}, "states_at_the_fermi_level_per_eV_per_atom": 0.39, "mean_states_per_eV_per_atom_in_ranges_from_the_fermi_level": {"−1.5 to 0 eV": 0.6, "−0.3 to 0 eV": 0.49, "0 to 0.3 eV": 0.35, "0 to 1.5 eV": 0.28}, "shares_at_the_fermi_level_percent": {"Al 3p": 37, "Ru 4d": 30, "Dy 5d": 24, "the rest": 9}, "states_at_the_fermi_level_per_eV_per_atom_of_its_element": {"Dy 5d": 0.59, "Ru 4d": 0.55, "Al 3p": 0.23}}, "structure": {"cell": {"a": 8.762, "c": 9.501}, "sites": [["Dy", "6h", 0.1934, 0.3868, 0.25], ["Ru", "2a", 0, 0, 0], ["Ru", "6g", 0.5, 0, 0], ["Al", "2b", 0, 0, 0.25], ["Al", "4f", "1/3", "2/3", 0.0092], ["Al", "6h", 0.561, 0.122, 0.25], ["Al", "12k", 0.1623, 0.3246, 0.5769]], "relaxed_in": "r²SCAN", "starting_structure": "a calculated one from the Materials Project"}, "ground_state": {"method": "r²SCAN", "program": "our DFT code", "energy_above_hull_meV_per_atom": 0, "magnetic_order_without_4f_moments": "ferromagnetic", "kind_of_order_is_decided_in_this_method": false}, "notes_on_the_results": {"notes": ["Within 1.5 eV of the Fermi level the density of states, per eV and atom and averaged over about 0.1 eV, is highest (0.82) at the lower end of that range. Within 1.5 eV of the Fermi level it is lowest (0.092) at +0.95 eV.", "The remaining notes are on the crystal's structure and ground state.", "The magnetic order is undecided, since the lowest states are too close to rank with confidence. DFT often gives a metal weak moments, outside its 4f shells, that the real one lacks, so this one's may not be real. In the real crystal, ordered 4f spins can induce such weak moments, and set their order."]}, "run_times": {"this_property": ["Our DFT code, r²SCAN single point with density of states (38 atoms, 100 k-points, 567-point k-mesh for the density of states, spin-polarised): 2.1 min on 16 vCPUs (AMD EPYC)."]}}